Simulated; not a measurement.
{"what": "Decomposition of TaCl5 in the gas", "formula": "TaCl5", "about": "The first step by which one uncharged molecule falls into two, in the gas, which competes with atomic layer deposition. Routes of several steps, chains of radicals, reactions between molecules and those on surfaces weren't searched, and any of them can be far faster. The molecule is a precursor, a co-reactant or a possible by-product of a cycle that deposits a conductor, and may never have been made. Formulas show which atoms are joined, and no multiple bonds.", "method": {"program": "The DFT code, in Gaussian basis sets, with all electrons and scalar relativity (X2C), but for the values that are marked as in plane waves.", "search": "The learned potential OrbMol-v2 searched each species' shapes, conformers and spins. It also ranked the breaking of every bond outside a ring, and the usual eliminations, in which an atom or group moves through a ring of up to six to another that then leaves. It sought the saddles of up to six with low products. DFT followed the loss of each ligand from a metal, and what the potential found likeliest of the rest. Retro-ene steps, those that break two bonds of a ring, and most within one alkyl group weren't searched.", "structures": "The lowest few forms of each low spin, and the saddles, were relaxed in PBE0-D3(BJ), which also gave the harmonic vibrations. That used x2c-TZVPPall on C and H, and the energies' basis on other atoms.", "energies": "Single points on those structures, each with a search for lower electronic states, in x2c-TZVPPall (quadruple zeta from K on) with added diffuse functions, and with no counterpoise correction. Open shells are unrestricted, and so is a singlet where that lowers it. Each species has the spin that is lowest in ωB97M-V, which is the main method, and a saddle has the molecule's. ωB97M(2) is a double hybrid, which can fail badly for a partly filled d shell.", "CCSD(T)": "On restricted Hartree–Fock orbitals, in x2c-TZVPPall, plus MP2's change on going to x2c-QZVPPall with added diffuse functions. Hf to Hg instead have cc-pwCVTZ-PP and cc-pwCVQZ-PP, with core potentials. The valence is correlated, with any shells just under it. It isn't extrapolated to a complete basis.", "plane_waves": "Four functionals that are used on metals' surfaces are shown for comparison, and enter no rate. They are PAW single points on the same structures and spins, with 10 Å or more between periodic images, and cutoffs centred on 510 or 570 eV. RPBE has no dispersion, and optB88-vdW is close kin to rev-vdW-DF2, so their agreement shows little.", "thermal_terms": "An ideal gas of rigid rotors with unscaled harmonic vibrations, in one conformer. The entropy of modes under about 100 cm⁻¹ is damped by Grimme's formula. All the methods share these terms, and the spin–orbit shift.", "charges_and_bond_orders": "Intrinsic charges come from the DFT code's own form of intrinsic atomic orbitals, and bond orders are Wiberg–Mayer indices in similar orbitals.", "rates": "A channel with a saddle has transition-state theory's rate, with no tunnelling. One without is a rough ceiling, as no path was calculated: the equilibrium constant, times the rate at which its products would rejoin at every collision of hard spheres 5 Å across. That ceiling and kT/h cap every channel. A barrier to rejoining, a change of spin or the need to line up can make the real rate lower by powers of ten. Each is then slowed to 100 Pa of N2 by Lindemann and Hinshelwood's formula, with strong collisions and harmonic states. They're forward rates alone, and an error of 10 kJ/mol changes one 8-fold at 300 °C. The shared entropies' error can be tenfold too, and isn't in the spread."}, "check_against_measurements": "On 30 measured transition metals' bond enthalpies (nearly all to F, Cl or methyl, and none of them to Zr or Hf), ωB97M-V is off by a mean of 18 kJ/mol (4.8%), and passes the marks that were set beforehand. On 19 measured enthalpies of splitting dimers (halides of Li, Na, K, Al, Ga, In, Sn and Fe, and Al2Me6), ωB97M-V is off by a mean of 5 kJ/mol (3.1%), and passes the marks that were set beforehand. Its cases on iron's chlorides hadn't all given a value. Against 5 measured rates of silanes' and aluminium alkyls' eliminations at high pressure, the rates were off by a mean factor of 18.1 in ωB97M-V, 19.8 in PBE0-D3(BJ) and 86.0 in r²SCAN-D4. As free-energy barriers, in ωB97M-V, 8 differences between them of over 0.2 eV (0.68 on average) were 29% off, and 100% had the right sign. So ωB97M-V missed our pass mark (tenfold, with differences under 50% off and 85% right in sign). No transition metal's rate was checked, nor the slowing at low pressure.", "searched": {"starts_of_the_molecule": 20, "channels_ranked_by_the_learned_potential": 2, "saddles_sought": 0, "saddles_that_it_found": 0}, "channels": [{"reaction": "TaCl5 → TaCl4 + Cl", "how": "a ligand leaves the metal", "products_less_the_molecule": {"enthalpy_at_298_K_kJ_per_mol": {"ωB97M-V": 341.2, "PBE0-D3(BJ)": 352.0, "r²SCAN-D4": 364.2, "ωB97M(2)": 351.8, "CCSD(T)": 346.9}, "agreement": "They agree on its sign, and span 23 kJ/mol, or 7% of ωB97M-V's.", "the_same_in_plane_waves": {"rev-vdW-DF2": 374.4, "r²SCAN+rVV10": 366.2, "optB88-vdW": 370.4, "RPBE": 333.7}, "spin–orbit_shift_within_those_kJ_per_mol (self-consistent two-component PBE0's)": -6.4, "PBE0-D3(BJ)_entropy_at_298_K_and_1_bar_J_per_mol_K": 149}, "ceiling_on_the_forward_rate_at_300_°C": {"log10_per_s_in_100_Pa_of_N2": {"ωB97M-V": -13.6, "PBE0-D3(BJ)": -14.6, "r²SCAN-D4": -15.7, "ωB97M(2)": -14.5, "CCSD(T)": -14.1}, "in_ωB97M-V": {"at_high_pressure": {"log10_per_s": -13.5, "Arrhenius_energy_kJ_per_mol": 338, "log10_of_the_prefactor_per_s": 17.3}, "log10_of_the_share_of_10_Pa_of_this_reactant_that_this_step_alone_would_split_at_equilibrium": -9.7}}}], "oligomers": {"Ta2Cl10 → 2 TaCl5": {"enthalpy_at_298_K_kJ_per_mol": {"ωB97M-V": 64.1, "PBE0-D3(BJ)": 58.1, "r²SCAN-D4": 49.3, "ωB97M(2)": 74.7, "CCSD(T)": 67.8}, "agreement": "They agree on its sign, and span 25 kJ/mol, or 40% of ωB97M-V's.", "the_same_in_plane_waves": {"rev-vdW-DF2": 45.0, "r²SCAN+rVV10": 57.0, "optB88-vdW": 52.4, "RPBE": -26.8}, "spin–orbit_shift_within_those_kJ_per_mol (self-consistent two-component PBE0's)": -1.0, "PBE0-D3(BJ)_entropy_at_298_K_and_1_bar_J_per_mol_K": 186}, "log10_of_the_share_of_formula_units_that_are_single_in_10_Pa": {"100 °C": {"ωB97M-V": 0.0, "PBE0-D3(BJ)": 0.0, "r²SCAN-D4": 0.0, "ωB97M(2)": 0.0, "CCSD(T)": 0.0}, "200 °C": {"ωB97M-V": 0.0, "PBE0-D3(BJ)": 0.0, "r²SCAN-D4": 0.0, "ωB97M(2)": 0.0, "CCSD(T)": 0.0}, "300 °C": {"ωB97M-V": 0.0, "PBE0-D3(BJ)": 0.0, "r²SCAN-D4": 0.0, "ωB97M(2)": 0.0, "CCSD(T)": 0.0}, "400 °C": {"ωB97M-V": 0.0, "PBE0-D3(BJ)": 0.0, "r²SCAN-D4": 0.0, "ωB97M(2)": 0.0, "CCSD(T)": 0.0}}}, "these_channels_together": {"conditions": "10 Pa of the vapour in 100 Pa of N2. In ωB97M-V at 300 °C the fastest is TaCl5 → TaCl4 + Cl, which has only a ceiling. Each channel is weighted by the share of the formula units that are in its reactant.", "fastest_of_them_at_300_°C": "the same in every method", "log10_of_the_ceiling_on_the_forward_rate_per_s": {"100 °C": {"ωB97M-V": -30.1, "PBE0-D3(BJ)": -31.6, "r²SCAN-D4": -33.3, "ωB97M(2)": -31.6, "CCSD(T)": -30.9}, "200 °C": {"ωB97M-V": -20.1, "PBE0-D3(BJ)": -21.3, "r²SCAN-D4": -22.6, "ωB97M(2)": -21.3, "CCSD(T)": -20.7}, "300 °C": {"ωB97M-V": -13.6, "PBE0-D3(BJ)": -14.6, "r²SCAN-D4": -15.7, "ωB97M(2)": -14.5, "CCSD(T)": -14.1}, "400 °C": {"ωB97M-V": -9.1, "PBE0-D3(BJ)": -9.9, "r²SCAN-D4": -10.8, "ωB97M(2)": -9.9, "CCSD(T)": -9.5}}, "spread_across_methods_in_powers_of_ten": {"100 °C": 3.2, "200 °C": 2.5, "300 °C": 2.1, "400 °C": 1.7}, "°C_at_which_the_ceiling_on_the_forward_rate_reaches_0.01_per_s": {"ωB97M-V": 690, "PBE0-D3(BJ)": 720, "r²SCAN-D4": 755, "ωB97M(2)": 720, "CCSD(T)": 705}, "°C_at_which_TaCl5 → TaCl4 + Cl_alone_would_split_1%_of_10_Pa_of_its_reactant_at_equilibrium": {"ωB97M-V": "over 800", "PBE0-D3(BJ)": "over 800", "r²SCAN-D4": "over 800", "ωB97M(2)": "over 800", "CCSD(T)": "over 800"}}, "species": [{"species": "TaCl5", "spin_in_ωB97M-V": "singlet", "in_PBE0-D3(BJ)": {"ligands": [{"ligand": "Cl", "count": 2, "distances_Å": {"Ta–Cl": [2.313]}, "summed_bond_order": 0.95, "intrinsic_charge_e": -0.3}, {"ligand": "Cl", "count": 3, "distances_Å": {"Ta–Cl": [2.265]}, "summed_bond_order": 1.07, "intrinsic_charge_e": -0.23}], "centre's_charge_e": {"intrinsic": 1.3, "Bader": 2.6}, "dipole_moment_D": 0.01, "highest_filled_level_eV": -9.15, "orbital_gap_eV": 5.49, "zero_point_energy_kJ_per_mol": 17.2, "entropy_at_298_K_J_per_mol_K": 399, "atoms_Å": "Ta 0.000 0.000 0.000; Cl 0.446 2.157 0.708; Cl -0.450 -2.155 -0.707; Cl -1.987 0.057 1.085; Cl 1.854 -0.737 1.070; Cl 0.138 0.679 -2.156"}}, {"species": "Ta2Cl10", "spin_in_ωB97M-V": "singlet", "in_PBE0-D3(BJ)": {"ligands": [{"ligand": "Cl", "count": 4, "distances_Å": {"Ta–Cl": [2.301]}, "summed_bond_order": 0.98, "intrinsic_charge_e": -0.27}, {"ligand": "Cl", "count": 4, "distances_Å": {"Ta–Cl": [2.259]}, "summed_bond_order": 1.1, "intrinsic_charge_e": -0.2}, {"ligand": "Cl, bridging", "count": 2, "distances_Å": {"Ta–Cl": [2.55, 2.55]}, "summed_bond_order": 0.92, "intrinsic_charge_e": -0.31}], "distances_from_the_first_centre_to_the_others_Å": [3.955], "first_centre's_charge_e": {"intrinsic": 1.26, "Bader": 2.64}, "atoms_Å": "Ta 0.000 0.000 0.000; Cl 1.822 0.855 1.114; Cl 0.598 0.919 -1.975; Cl -2.062 -0.670 -0.770; Cl 0.889 -2.071 -0.158; Cl -0.900 -0.570 2.317; Ta -2.068 1.602 2.966; Cl -0.006 2.272 3.737; Cl -2.666 0.683 4.942; Cl -3.890 0.747 1.852; Cl -2.958 3.673 3.124; Cl -1.168 2.172 0.649"}}, {"species": "TaCl4", "spin_in_ωB97M-V": "doublet", "spins_relaxed_in_DFT": ["doublet"], "in_PBE0-D3(BJ)": {"ligands": [{"ligand": "Cl", "count": 4, "distances_Å": {"Ta–Cl": [2.266]}, "summed_bond_order": 1.06, "intrinsic_charge_e": -0.29}], "centre's_charge_e": {"intrinsic": 1.15, "Bader": 2.23}, "atoms_Å": "Ta 0.000 0.000 0.000; Cl 0.618 -1.936 -1.002; Cl -2.061 0.378 -0.864; Cl 0.398 -0.422 2.190; Cl 1.048 1.983 -0.324"}}, {"species": "Cl", "spin_in_ωB97M-V": "doublet"}], "relaxed_again_in_plane_waves": {"method": "From the same search, relaxed in rev-vdW-DF2 with the spin held, and with vibrations by finite differences. Its entropy is harmonic, at 1 bar, with softer modes raised to 50 cm⁻¹.", "species": [{"species": "TaCl5", "in_rev-vdW-DF2": {"spin": "singlet", "entropy_at_298_K_J_per_mol_K": 410, "wavenumbers_cm⁻¹_(imaginary_as_negative)": "61 61 135 135 161 180 180 323 356 391 393 393"}}, {"species": "Ta2Cl10", "in_rev-vdW-DF2": {"spin": "singlet", "entropy_at_298_K_J_per_mol_K": 647, "wavenumbers_cm⁻¹_(imaginary_as_negative)": "43 51 52 52 84 88 99 104 108 123 128 137 150 157 158 161 182 191 214 228 245 258 347 350 350 371 378 387 389 393"}}]}, "run_times": ["search over shapes, conformers and spins, with the learned potential OrbMol-v2, 3 runs (5 to 12 atoms): 20 to 78 s each on 4 vCPUs (AMD EPYC, Intel Xeon).", "rev-vdW-DF2 relaxations and vibrations in plane waves, in the DFT code (6 atoms): 768 s on 8 vCPUs (AMD EPYC).", "single points in four functionals in plane waves, in the DFT code, 4 runs (1 to 6 atoms): 93 to 276 s each on 8 vCPUs (AMD EPYC).", "rev-vdW-DF2 relaxations and vibrations in plane waves, in the DFT code (12 atoms): 1,032 s on 16 vCPUs (AMD EPYC).", "single points in four functionals in plane waves, in the DFT code, 2 runs (12 atoms): 93 to 104 s each on 16 vCPUs (AMD EPYC).", "PBE0-D3(BJ) relaxations and vibrations, in the DFT code, 3 runs (1 to 6 atoms): 5 to 1,487 s each on 4 vCPUs (AMD EPYC).", "single points in four functionals, with PBE0's charges and bond orders, in the DFT code, 3 runs (1 to 6 atoms): 4 to 272 s each on 4 vCPUs (AMD EPYC).", "survey of the ways to fall apart, with the learned potential OrbMol-v2 (6 atoms): 23 s on 4 vCPUs (Intel Xeon).", "PBE0 single points without and with spin–orbit coupling, in the DFT code, 3 runs (2 to 6 atoms): 3 to 107 s each on 4 vCPUs (AMD EPYC).", "CCSD(T) in a triple-zeta basis, and MP2 in a quadruple-zeta one, in the DFT code, 2 runs (5 to 6 atoms): 48 to 231 s each on 16 vCPUs (AMD EPYC).", "PBE0-D3(BJ) relaxations and vibrations, in the DFT code (12 atoms): 443 s on 16 vCPUs (AMD EPYC).", "single points in four functionals, with PBE0's charges and bond orders, in the DFT code (12 atoms): 141 s on 16 vCPUs (AMD EPYC).", "PBE0 single points without and with spin–orbit coupling, in the DFT code (12 atoms): 45 s on 8 vCPUs (AMD EPYC).", "CCSD(T) in a triple-zeta basis, and MP2 in a quadruple-zeta one, in the DFT code (12 atoms): 58 s on one H200.", "CCSD(T) in a triple-zeta basis, and MP2 in a quadruple-zeta one, in the DFT code (1 atoms): 3 s on 4 vCPUs (AMD EPYC)."]}